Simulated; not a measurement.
{"material": "HfO2 with La on 6.25% of the cation sites and compensating vacancies on 1.56% of the O sites, as a (001) film at -2% biaxial strain", "series": ["Fluorite oxides with 2 La on cation sites and 1 anion vacancy, in a cell of 32 formula units, as a (001) film at -2% strain: the host changes", "HfO2 with 2 X on cation sites and 1 anion vacancy, in a cell of 32 formula units, as a (001) film at -2% strain: the element X changes", "HfO2 with 2 La on cation sites and 1 anion vacancy, in a cell of 32 formula units, as a (001) film: the strain changes", "HfO2 with 2n La on cation sites and n anion vacancies, in a cell of 32 formula units, as a (001) film at -2% strain: the number n changes"], "method": "Plane-wave PAW DFT in our DFT code, with static nuclei, in a neutral periodic cell of 32 formula units, Hf30La2O63. Structures were searched with the learned potential PET-MAD, which also proposed the steps, and relaxed on r²SCAN+rVV10's forces at the k-point (¼, ¼, ¼). Values in r²SCAN, PBEsol and LDA are each relaxed again in that functional, on its own lattice, and HSE06's are single points on the r²SCAN+rVV10 structures. Energies, gaps and charges are taken on four k-points that include Γ, after a search for lower electronic states, which also tries spin in the main method, and in the others if the gap is narrow. A gap is between the last filled and the first empty level there, a defect's included. The smooth cutoff is centred at 570 eV, or 510 eV in HSE06. The film is a bulk cell with no surfaces, whose plane is held at this strain from the same composition's stress-free polar phase (positive is tensile). It can stretch and shear out of that plane. The polar phase's long axis is a, its polar and spacer layers alternate along b, and its polar axis is c. Space groups are those of the pure oxides. Each phase was tested for a plateau by relaxing its atoms further, towards 0.001 eV/Å, and then its cell if they moved, and any fall of over 0.5 meV per formula unit was kept. The cations are in one fixed quasi-random arrangement. Coordinations are Hoppe's effective ones, with their weighted bond lengths. PET-MAD tried each compensating vacancy or guest anion on each site in turn, separately in each stress-free phase. The search for the tetragonal phase leans against forms in which Hf and Zr lose their eighth bond, and of two searches for a sevenfold phase, one that keeps it whole is preferred to one that half collapses. Each rival phase is clamped to the same plane, in the lowest of the orientations that fit it best. The polar phase has the film's named orientation, and is listed again in its own lowest one, which is the fair match for its rivals. Lattices are in the first one's axes. The orientations that are tried follow the pure phase's shape and symmetry, so with dopants or vacancies an untried one can lie lower. The other methods keep the main one's orientations, which needn't be their lowest, as the functionals differ in how far they favour a denser one. A phase that wasn't found may last in an orientation that fits less well. Two cells' levels are lined up by the mean electrostatic potential at their O atoms. There is no vibrational, surface or interface energy.", "known_errors": ["The checks against measurements give mean differences, for r²SCAN+rVV10 unless another method is named. Our marks were set beforehand. A value's is in brackets, and changes between compositions or stresses have to be within 50% of their size, with 80% going the right way.", "The polar phase's lattice constants, against measured ones of HfO2 with Ce, Y or Zr and of ZrO2: 0.6% off on 16 values (mark 1%). This met our marks.", "The HSE06 gap, against a film of Hf0.5Zr0.5O2: 6% too high on 1 value (mark 10%). This met our marks.", "The tetragonal phase's energy over the monoclinic's at 0 K, against the heats of that change in hot HfO2 and ZrO2: 28% too high on 2 values (mark 30%); the change is 98% off. This missed our marks.", "Whether the dopants with which one lab found a high remanent polarisation (Y, La, Sr, Ba, Nd, Sm and Er) favour polar over monoclinic HfO2, at 6.25%, more than those with a low one (Al, Ga, In, Mg, Co and Ni): 42 of 42 pairs go the right way. This met our marks. The order within either group wasn't tested.", "Which way HfO2's phases move with more Y, Sr, Ba, Mg or Ce, against experiment: 5 of 6 go the right way. This met our marks. The wrong one is Mg's.", "Other dopants weren't checked, nor the effects of vacancies or strain.", "VASP's r²SCAN+rVV10 differs by 6% on 23 energies (of 36 meV per formula unit on average).", "In undoped crystals, on 33 energies (of 47 meV per formula unit on average), the differences from the RPA are 6% for r²SCAN+rVV10, 33% for r²SCAN, 13% for PBEsol, 35% for LDA and 50% for HSE06.", "A doped cell's stress-free phases are searched twice, the second time harder. So a lower form may remain.", "Another quasi-random arrangement of the dopants changed 84 energies between phases by 24% on average, and 28 meV per formula unit at most."], "doubts": ["Some of these results are doubtful; see the notes after them."], "energy_over_the_polar_phase_meV_per_formula_unit": {"monoclinic (P2₁/c)": {"r²SCAN+rVV10": -8.2, "r²SCAN": -22.2, "PBEsol": -21.9, "LDA": -10.7, "HSE06": -26.2, "methods_agree_on_the_sign": "yes"}, "antipolar orthorhombic (Pbca)": {"r²SCAN+rVV10": -40.0, "r²SCAN": -35.0, "PBEsol": -36.5, "LDA": -39.9, "HSE06": -45.0, "methods_agree_on_the_sign": "yes"}, "tetragonal (P4₂/nmc)": {"r²SCAN+rVV10": 32.9, "r²SCAN": 32.0, "PBEsol": 24.8, "LDA": 20.6, "HSE06": 19.2, "methods_agree_on_the_sign": "yes"}, "non-polar orthorhombic (Pbcn)": {"r²SCAN+rVV10": 44.3, "r²SCAN": 4.6, "PBEsol": 42.1, "HSE06": -21.0, "methods_agree_on_the_sign": "no among these, but there is no value in LDA"}, "best-oriented polar": {"r²SCAN+rVV10": -23.3, "r²SCAN": -22.1, "PBEsol": -22.4, "LDA": -23.7, "HSE06": -33.1, "methods_agree_on_the_sign": "yes"}}, "lowest_of_these": {"r²SCAN+rVV10": "antipolar", "r²SCAN": "antipolar", "PBEsol": "antipolar", "LDA": "antipolar", "HSE06": "antipolar"}, "changes": {"from": "HfO2 with La on 6.25% of the cation sites and compensating vacancies on 1.56% of the O sites, as a (001) film at 0% biaxial strain", "the monoclinic (P2₁/c) phase's energy over that of the polar phase in the film's named orientation, in meV per formula unit": {"r²SCAN+rVV10": 4.4, "r²SCAN": 3.1, "PBEsol": 5.4, "LDA": 6.6, "HSE06": 3.8, "methods_agree_on_the_sign": "yes"}, "the antipolar orthorhombic (Pbca) phase's energy over that of the polar phase in the film's named orientation, in meV per formula unit": {"r²SCAN+rVV10": -29.9, "r²SCAN": -28.8, "PBEsol": -28.7, "LDA": -30.0, "HSE06": -38.6, "methods_agree_on_the_sign": "yes"}, "the tetragonal (P4₂/nmc) phase's energy over that of the polar phase in the film's named orientation, in meV per formula unit": {"r²SCAN+rVV10": -24.1, "PBEsol": -23.7, "LDA": -25.1, "HSE06": -29.4, "methods_agree_on_the_sign": "yes among these, but there is no value in r²SCAN", "note": "In the other case the tetragonal cell has lost many of its eighth bonds. Its record lists a further doubt on this."}, "the best-oriented polar phase's energy over that of the polar phase in the film's named orientation, in meV per formula unit": {"r²SCAN+rVV10": -23.3, "r²SCAN": -22.1, "PBEsol": -22.4, "LDA": -23.7, "HSE06": -33.1, "methods_agree_on_the_sign": "yes"}, "the polar phase's gap, in eV": {"r²SCAN+rVV10": 0.07, "r²SCAN": 0.06, "PBEsol": 0.04, "LDA": 0.05, "HSE06": 0.08, "methods_agree_on_the_sign": "yes"}, "the polar phase's last filled and first empty levels, in eV": {"HSE06": [0.07, 0.14]}}, "phases": {"polar orthorhombic (Pca2₁)": {"search": "PET-MAD relaxed 17 starts, of which 17 kept this phase, and r²SCAN+rVV10 refined 1.", "r²SCAN+rVV10": {"a_b_c_A": [5.158, 4.943, 5.16], "angles_deg": [89.7, 89.9, 90.0], "volume_per_cation_site_A3": 32.89, "by_element": {"La": {"coordination": 6.4, "bond_A": 2.375, "bader_charge_e": 2.13}, "Hf": {"coordination": 6.7, "bond_A": 2.115, "bader_charge_e": 2.72}, "O": {"coordination": 3.3, "bond_A": 2.118, "bader_charge_e": -1.36}}, "mean_anion_shifts_from_fluorite_A": {"tetragonal_along_a": 0.336, "polar_along_c": 0.293, "antipolar_along_c": 0.296}, "mean_stress_in_the_plane_GPa": -9.3, "rms_shift_from_the_pure_phase_A": 0.15}, "r²SCAN": {"a_b_c_A": [5.175, 4.956, 5.174], "angles_deg": [89.7, 89.9, 90.0]}, "PBEsol": {"a_b_c_A": [5.154, 4.943, 5.159], "angles_deg": [89.7, 89.9, 90.0]}, "LDA": {"a_b_c_A": [5.107, 4.903, 5.117], "angles_deg": [89.7, 89.9, 90.0]}, "gap_eV": {"r²SCAN+rVV10": 4.05, "r²SCAN": 4.09, "PBEsol": 3.54, "LDA": 3.52, "HSE06": 5.13}, "lowest_sites_found": [{"what": "anion vacancy", "bonded_sites": ["Hf", "Hf", "La"], "nearest_dopant_A": 2.0}]}, "monoclinic (P2₁/c)": {"search": "PET-MAD relaxed 18 starts, of which 18 kept this phase, and r²SCAN+rVV10 refined 2.", "r²SCAN+rVV10": {"a_b_c_A": [5.158, 4.943, 5.341], "angles_deg": [97.4, 90.1, 90.0], "volume_per_cation_site_A3": 33.75, "by_element": {"La": {"coordination": 5.9, "bond_A": 2.341, "bader_charge_e": 2.12}, "Hf": {"coordination": 6.6, "bond_A": 2.109, "bader_charge_e": 2.71}, "O": {"coordination": 3.3, "bond_A": 2.113, "bader_charge_e": -1.36}}, "mean_stress_in_the_plane_GPa": -9.3}, "r²SCAN": {"a_b_c_A": [5.175, 4.956, 5.379], "angles_deg": [97.6, 90.1, 90.0]}, "PBEsol": {"a_b_c_A": [5.154, 4.943, 5.359], "angles_deg": [97.8, 90.1, 90.0]}, "LDA": {"a_b_c_A": [5.107, 4.903, 5.3], "angles_deg": [97.7, 90.1, 90.0]}, "gap_eV": {"r²SCAN+rVV10": 4.14, "r²SCAN": 4.17, "PBEsol": 3.62, "LDA": 3.58, "HSE06": 5.2}, "last_filled_and_first_empty_levels'_shifts_from_the_polar_phase_eV": {"HSE06": [-0.04, 0.04]}, "lowest_sites_found": [{"what": "anion vacancy", "bonded_sites": ["Hf", "Hf", "La"], "nearest_dopant_A": 2.0}]}, "antipolar orthorhombic (Pbca)": {"search": "PET-MAD relaxed 18 starts, of which 18 kept this phase, and r²SCAN+rVV10 refined 1.", "r²SCAN+rVV10": {"a_b_c_A": [5.158, 4.943, 5.261], "angles_deg": [90.2, 90.2, 90.0], "volume_per_cation_site_A3": 33.53, "by_element": {"La": {"coordination": 6.5, "bond_A": 2.384, "bader_charge_e": 2.13}, "Hf": {"coordination": 6.7, "bond_A": 2.132, "bader_charge_e": 2.72}, "O": {"coordination": 3.4, "bond_A": 2.136, "bader_charge_e": -1.36}}, "mean_stress_in_the_plane_GPa": -0.1}, "r²SCAN": {"a_b_c_A": [5.175, 4.956, 5.272], "angles_deg": [90.2, 90.2, 90.0]}, "PBEsol": {"a_b_c_A": [5.154, 4.943, 5.258], "angles_deg": [90.2, 90.2, 90.0]}, "LDA": {"a_b_c_A": [5.107, 4.903, 5.215], "angles_deg": [90.2, 90.2, 90.0]}, "gap_eV": {"r²SCAN+rVV10": 4.14, "r²SCAN": 4.21, "PBEsol": 3.65, "LDA": 3.59, "HSE06": 5.21}, "last_filled_and_first_empty_levels'_shifts_from_the_polar_phase_eV": {"HSE06": [-0.08, 0.0]}, "lowest_sites_found": [{"what": "anion vacancy", "bonded_sites": ["Hf", "Hf", "La"], "nearest_dopant_A": 2.0}]}, "tetragonal (P4₂/nmc)": {"search": "PET-MAD relaxed 27 starts, of which 27 kept this phase, and r²SCAN+rVV10 refined 4.", "r²SCAN+rVV10": {"a_b_c_A": [5.158, 4.943, 5.231], "angles_deg": [91.6, 90.6, 90.0], "volume_per_cation_site_A3": 33.32, "by_element": {"La": {"coordination": 7.8, "bond_A": 2.426, "bader_charge_e": 2.15}, "Hf": {"coordination": 6.6, "bond_A": 2.124, "bader_charge_e": 2.73}, "O": {"coordination": 3.3, "bond_A": 2.132, "bader_charge_e": -1.37}}, "mean_stress_in_the_plane_GPa": -5.7, "rms_shift_from_the_pure_phase_A": 0.32, "share_of_Hf_and_Zr_with_eight_bonds_of_those_that_vacancies_allow": 0.38}, "r²SCAN": {"a_b_c_A": [5.175, 4.956, 5.253], "angles_deg": [91.5, 90.9, 90.0]}, "PBEsol": {"a_b_c_A": [5.154, 4.943, 5.223], "angles_deg": [91.7, 90.6, 90.0]}, "LDA": {"a_b_c_A": [5.107, 4.903, 5.169], "angles_deg": [91.6, 90.4, 90.0]}, "gap_eV": {"r²SCAN+rVV10": 4.71, "r²SCAN": 4.71, "PBEsol": 4.18, "LDA": 4.12, "HSE06": 5.89}, "last_filled_and_first_empty_levels'_shifts_from_the_polar_phase_eV": {"HSE06": [0.0, 0.76]}, "lowest_sites_found": [{"what": "anion vacancy", "bonded_sites": ["Hf", "Hf", "Hf", "Hf"], "nearest_dopant_A": 4.0}]}, "non-polar orthorhombic (Pbcn)": {"search": "PET-MAD relaxed 17 starts, of which 17 kept this phase, and r²SCAN+rVV10 refined 1.", "r²SCAN+rVV10": {"a_b_c_A": [5.158, 4.943, 5.693], "angles_deg": [90.1, 90.6, 90.0], "volume_per_cation_site_A3": 36.28, "by_element": {"La": {"coordination": 6.0, "bond_A": 2.378, "bader_charge_e": 2.15}, "Hf": {"coordination": 5.7, "bond_A": 2.074, "bader_charge_e": 2.73}, "O": {"coordination": 2.8, "bond_A": 2.08, "bader_charge_e": -1.37}}, "mean_stress_in_the_plane_GPa": -2.9}, "r²SCAN": {"a_b_c_A": [5.175, 4.956, 5.751], "angles_deg": [90.1, 90.3, 90.0]}, "PBEsol": {"a_b_c_A": [5.154, 4.943, 5.696], "angles_deg": [90.1, 90.7, 90.0]}, "gap_eV": {"r²SCAN+rVV10": 3.86, "r²SCAN": 3.87, "PBEsol": 3.46, "HSE06": 4.89}, "last_filled_and_first_empty_levels'_shifts_from_the_polar_phase_eV": {"HSE06": [-0.24, -0.47]}, "lowest_sites_found": [{"what": "anion vacancy", "bonded_sites": ["Hf", "Hf", "La"], "nearest_dopant_A": 2.0}]}, "best-oriented polar": {"search": "PET-MAD relaxed 18 starts, of which 18 kept this phase, and r²SCAN+rVV10 refined 1.", "r²SCAN+rVV10": {"a_b_c_A": [5.158, 4.943, 5.284], "volume_per_cation_site_A3": 33.68, "by_element": {"La": {"coordination": 6.4, "bond_A": 2.387, "bader_charge_e": 2.13}, "Hf": {"coordination": 6.6, "bond_A": 2.127, "bader_charge_e": 2.72}, "O": {"coordination": 3.3, "bond_A": 2.131, "bader_charge_e": -1.36}}, "mean_stress_in_the_plane_GPa": -1.1}, "r²SCAN": {"a_b_c_A": [5.175, 4.956, 5.301]}, "PBEsol": {"a_b_c_A": [5.154, 4.943, 5.28]}, "LDA": {"a_b_c_A": [5.107, 4.903, 5.232], "angles_deg": [90.1, 89.9, 90.0]}, "gap_eV": {"r²SCAN+rVV10": 4.05, "r²SCAN": 4.1, "PBEsol": 3.56, "LDA": 3.54, "HSE06": 5.13}, "last_filled_and_first_empty_levels'_shifts_from_the_polar_phase_eV": {"HSE06": [-0.07, -0.07]}}}, "r²SCAN+rVV10_structure_of_the_polar_phase": {"cell_A": [[10.316, 0.0, 0.0], [0.0, 9.885, 0.0], [0.01, 0.048, 10.321]], "fractional_positions": {"La": "0.0094 0.9975 0.0098; 0.2486 0.4854 0.2488", "Hf": "0.0167 0.0107 0.4984; 0.9780 0.2480 0.2548; 0.9801 0.2417 0.7520; 0.0133 0.5135 0.0010; 0.0160 0.5135 0.5024; 0.9863 0.7391 0.2528; 0.9804 0.7372 0.7441; 0.2373 0.0197 0.2585; 0.2317 0.0068 0.7448; 0.2623 0.2335 0.9829; 0.2657 0.2392 0.5089; 0.2317 0.5117 0.7474; 0.2669 0.7405 0.9946; 0.2659 0.7440 0.4991; 0.5159 0.0088 0.0025; 0.5187 0.0074 0.5036; 0.5033 0.2354 0.2597; 0.4851 0.2403 0.7529; 0.5134 0.5127 0.9942; 0.5140 0.5141 0.4961; 0.4817 0.7480 0.2469; 0.4819 0.7415 0.7477; 0.7400 0.0088 0.2505; 0.7337 0.0086 0.7516; 0.7640 0.2455 0.0009; 0.7682 0.2426 0.5044; 0.7294 0.5165 0.2495; 0.7298 0.5098 0.7462; 0.7650 0.7358 0.9937; 0.7656 0.7422 0.4992", "O": "0.1442 0.1702 0.1363; 0.1213 0.1597 0.3788; 0.1268 0.1483 0.6247; 0.1261 0.1552 0.8657; 0.0468 0.4213 0.1870; 0.1818 0.4139 0.4641; 0.0596 0.4181 0.6961; 0.1921 0.4199 0.9605; 0.1215 0.6682 0.1169; 0.1195 0.6493 0.3776; 0.1307 0.6487 0.6234; 0.1181 0.6426 0.8700; 0.0686 0.9229 0.2248; 0.1934 0.9250 0.4452; 0.0632 0.9111 0.6798; 0.1940 0.9049 0.9146; 0.3834 0.1401 0.1285; 0.3766 0.1097 0.3776; 0.3834 0.1059 0.6255; 0.3712 0.0965 0.8734; 0.4181 0.3520 0.4108; 0.3121 0.3341 0.6920; 0.4307 0.3402 0.9308; 0.3865 0.6194 0.1161; 0.3748 0.6177 0.3776; 0.3775 0.6016 0.6233; 0.3686 0.6034 0.8700; 0.3203 0.8593 0.1689; 0.4336 0.8468 0.4258; 0.3186 0.8388 0.6766; 0.4409 0.8374 0.9284; 0.6345 0.1461 0.1279; 0.6252 0.1451 0.3816; 0.6324 0.1473 0.6288; 0.6141 0.1471 0.8798; 0.5377 0.4152 0.1784; 0.6745 0.4079 0.4255; 0.5618 0.4101 0.6750; 0.6793 0.4124 0.9284; 0.6293 0.6478 0.1237; 0.6178 0.6510 0.3728; 0.6271 0.6470 0.6213; 0.6190 0.6480 0.8705; 0.5689 0.9175 0.1839; 0.6856 0.9116 0.4293; 0.5656 0.9117 0.6803; 0.6841 0.9149 0.9346; 0.8741 0.1206 0.1374; 0.8698 0.1053 0.3800; 0.8811 0.1033 0.6255; 0.8574 0.1159 0.8699; 0.8007 0.3452 0.1846; 0.9302 0.3437 0.4345; 0.8133 0.3404 0.6806; 0.9370 0.3369 0.9388; 0.8752 0.6068 0.1223; 0.8661 0.6052 0.3712; 0.8763 0.6021 0.6218; 0.8661 0.5917 0.8707; 0.8272 0.8488 0.1670; 0.9350 0.8362 0.4373; 0.8113 0.8380 0.6774; 0.9228 0.8227 0.9116"}}, "notes_on_the_results": {"doubts": ["The cell that is listed as tetragonal is so only on average. It has distorted with the cell's own period, and only 38% of the Hf and Zr that could have eight bonds keep them. An undistorted tetragonal phase would lie higher.", "In LDA, the Pbcn phase relaxed to a structure nearer to the polar phase. It ended 0.13 Å rms from the pure polar phase, with 0 atoms over 0.7 Å from its sites, and 7% of the way to another variant of it."]}, "run_times": ["one phase's search with PET-MAD, and its r²SCAN+rVV10 relaxations in our DFT code, 5 runs (95 atoms): 601 to 1,391 s each on 4 vCPUs (AMD EPYC).", "one phase's search with PET-MAD, and its r²SCAN+rVV10 relaxations in our DFT code, 5 runs (95 atoms): 618 to 1,743 s each on 8 vCPUs (AMD EPYC).", "tighter r²SCAN+rVV10 relaxations of the phases in our DFT code, 7 runs (95 atoms): 78 to 163 s each on 8 vCPUs (AMD EPYC 9755, Intel Xeon).", "one phase's r²SCAN+rVV10 relaxations in our DFT code as a clamped film, with starts and steps from PET-MAD, 6 runs (95 atoms): 155 to 783 s each on 8 vCPUs (AMD EPYC, AMD EPYC 9755, Intel Xeon, Intel Xeon 6975P-C).", "r²SCAN+rVV10 single points in our DFT code, with a search for lower electronic states and Bader charges (95 atoms): 2,961 s on 8 vCPUs (AMD EPYC 9755).", "the phases, bands and saddle relaxed again in r²SCAN, in our DFT code, with steps from PET-MAD (95 atoms): 3,175 s on 8 vCPUs (AMD EPYC 9755).", "tighter r²SCAN relaxations of the phases in our DFT code (95 atoms): 455 s on 8 vCPUs (AMD EPYC 9755).", "r²SCAN single points in our DFT code, with a search for lower electronic states (95 atoms): 1,374 s on 8 vCPUs (AMD EPYC 9755).", "the phases, bands and saddle relaxed again in PBEsol, in our DFT code, with steps from PET-MAD (95 atoms): 2,237 s on 8 vCPUs (AMD EPYC 9755).", "tighter PBEsol relaxations of the phases in our DFT code (95 atoms): 387 s on 8 vCPUs (AMD EPYC 9755).", "PBEsol single points in our DFT code, with a search for lower electronic states (95 atoms): 299 s on 8 vCPUs (AMD EPYC 9755).", "the phases, bands and saddle relaxed again in LDA, in our DFT code, with steps from PET-MAD (95 atoms): 3,457 s on 8 vCPUs (AMD EPYC 9755).", "tighter LDA relaxations of the phases in our DFT code (95 atoms): 313 s on 8 vCPUs (AMD EPYC 9755).", "LDA single points in our DFT code, with a search for lower electronic states (95 atoms): 236 s on 8 vCPUs (AMD EPYC 9755).", "HSE06 single points in our DFT code, with a search for lower electronic states (95 atoms): 90 s on one H100."]}